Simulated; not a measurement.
{"series": "On β-ZrF₄(100), one Zr atom takes 4 of an anionic ligand in exchange for the surface's halide", "what_changes": "the ligand", "about": "These values are gathered from the members' own records, and the series may have further members that aren't given here. A pair of members is compared in the methods that have both. The methods disagree on it if two put it in opposite orders, each by more than any stated margin, and it's otherwise too close to tell if one is within that margin. Signs are counted likewise. A percentage is null where the mean size is within the margin. Agreement between methods doesn't show that they're right.", "quantities": [{"quantity": "the energy to take up the last ligand from its acid, in eV", "methods_and_checks": ["A model of a step in thermal atomic layer etching. Materials and reagents are varied systematically, so this pair needn't be a known or workable etch. Each value is the energy of its equation's right side less the left, so a large positive one is a very unfavourable step. What isn't in square brackets is a gas. Each gas is the one written molecule, though some would condense or form dimers, as those of Al and Ga do strongly. Plane-wave PAW DFT, with no zero-point terms. Learned potentials proposed the structures, r²SCAN+rVV10 converged them, and any other method is a single point on those. RPBE has no dispersion term, so can put a state that dispersion binds, as it does a large adsorbed molecule, far too high. This sort missed our check against the temperatures at which chlorosilanes and TiCl₄ begin to etch fluoride powders, which tests only an order. Over 17 cases, the energy of an atom's whole removal from one flat face in r²SCAN+rVV10 put 28 of 38 like pairs (74%) in the measured order, where the mark was 75% and chance gives 50%. Those cases rest on seven slabs, and no other ligand or sort of surface was tested. With two or more ligands on the atom, one search alone can miss a far lower form. "], "members": [{"member": "Br", "note": "[Zr with 3 Br] + HBr → [Zr with 4 Br] + HF. By a learned potential, the surface with 4 Br on its Zr atom and 4 F fewer is metastable by about 0.8 eV.", "r²SCAN+rVV10": 0.96, "HSE06-D3(BJ)": 0.83, "rev-vdW-DF2": 0.95, "RPBE": 1.2, "ωB97M-V": 1.0}, {"member": "CF₃COO", "note": "[Zr with 3 CF₃COO] + CF₃COOH → [Zr with 4 CF₃COO] + HF. By a learned potential, the surface with 4 CF₃COO on its Zr atom and 4 F fewer is metastable by about 0.6 eV.", "r²SCAN+rVV10": 0.64, "HSE06-D3(BJ)": 0.94, "rev-vdW-DF2": 0.8, "RPBE": 1.65, "ωB97M-V": 0.62}, {"member": "CH₃", "note": "[Zr with 3 CH₃] + CH₄ → [Zr with 4 CH₃] + HF. With 3 CH₃, a form with a ligand on a neighbouring atom may lie lower. With 3 CH₃, a ligand is mainly bonded to a neighbouring Zr atom. With 4 CH₃, a form with a ligand on a neighbouring atom may lie lower. With 4 CH₃, 1 CH₃ lies under the surface, and no way there was calculated. So that state's energy isn't that of binding on top.", "r²SCAN+rVV10": 3.01, "HSE06-D3(BJ)": 2.88, "rev-vdW-DF2": 2.93, "RPBE": 3.23, "ωB97M-V": 3.01}, {"member": "CH₃COO", "note": "[Zr with 3 CH₃COO] + CH₃COOH → [Zr with 4 CH₃COO] + HF. By a learned potential, the surface with 4 CH₃COO on its Zr atom and 4 F fewer is metastable by about 0.7 eV.", "r²SCAN+rVV10": 0.81, "HSE06-D3(BJ)": 0.99, "rev-vdW-DF2": 0.87, "RPBE": 1.77}, {"member": "Cl", "note": "[Zr with 3 Cl] + HCl → [Zr with 4 Cl] + HF. By a learned potential, the surface with 4 Cl on its Zr atom and 4 F fewer is metastable by about 0.6 eV.", "r²SCAN+rVV10": 0.81, "HSE06-D3(BJ)": 0.68, "rev-vdW-DF2": 0.76, "RPBE": 0.91, "ωB97M-V": 0.82}, {"member": "C₂H₅", "note": "[Zr with 3 C₂H₅] + C₂H₆ → [Zr with 4 C₂H₅] + HF. With 3 C₂H₅, a form with a ligand on a neighbouring atom may lie lower. With 4 C₂H₅, a form with a ligand on a neighbouring atom may lie lower. With 4 C₂H₅, a ligand is mainly bonded to a neighbouring Zr atom. With 4 C₂H₅, the bonding C of one lies under the surface, and no way there was calculated. So that state's energy isn't that of binding on top.", "r²SCAN+rVV10": 3.12, "HSE06-D3(BJ)": 3.1, "rev-vdW-DF2": 3.08, "RPBE": 3.85, "ωB97M-V": 3.17}, {"member": "H", "note": "[Zr with 3 H] + H₂ → [Zr with 4 H] + HF. With 3 H, a form with a ligand on a neighbouring atom may lie lower. With 3 H, 1 H lies under the surface, and no way there was calculated. So that state's energy isn't that of binding on top. With 4 H, a form with a ligand on a neighbouring atom may lie lower. With 4 H, 2 H lie under the surface, and no way there was calculated. So that state's energy isn't that of binding on top.", "r²SCAN+rVV10": 2.09, "HSE06-D3(BJ)": 1.8, "rev-vdW-DF2": 1.97, "RPBE": 1.81, "ωB97M-V": 1.95}, {"member": "HCOO", "note": "[Zr with 3 HCOO] + HCOOH → [Zr with 4 HCOO] + HF. By a learned potential, the surface with 4 HCOO on its Zr atom and 4 F fewer is metastable by about 1.4 eV.", "r²SCAN+rVV10": 0.59, "HSE06-D3(BJ)": 0.78, "rev-vdW-DF2": 0.69, "RPBE": 1.33, "ωB97M-V": 0.59}, {"member": "I", "note": "[Zr with 3 I] + HI → [Zr with 4 I] + HF. With 3 I, a form with a ligand on a neighbouring atom may lie lower. With 3 I, a ligand is mainly bonded to a neighbouring Zr atom. With 4 I, a form with a ligand on a neighbouring atom may lie lower. With 4 I, 1 I lies under the surface, and no way there was calculated. So that state's energy isn't that of binding on top.", "r²SCAN+rVV10": 1.09, "HSE06-D3(BJ)": 0.76, "rev-vdW-DF2": 0.79, "RPBE": 0.38, "ωB97M-V": 1.16}, {"member": "NH₂", "note": "[Zr with 3 NH₂] + NH₃ → [Zr with 4 NH₂] + HF. By a learned potential, the surface with 4 NH₂ on its Zr atom and 4 F fewer is metastable by about 0.9 eV.", "r²SCAN+rVV10": 1.27, "HSE06-D3(BJ)": 1.17, "rev-vdW-DF2": 1.24, "RPBE": 1.52, "ωB97M-V": 1.24}, {"member": "NMe₂", "note": "[Zr with 3 NMe₂] + HNMe₂ → [Zr with 4 NMe₂] + HF. With 3 NMe₂, the Zr atom has moved 2.7 Å from its site, and is already partly removed. With 4 NMe₂, the Zr atom has moved 2.7 Å from its site, and is already partly removed. NMe₂ is dimethylamide. By a learned potential, the surface with 4 NMe₂ on its Zr atom and 4 F fewer is metastable by about 0.2 eV.", "r²SCAN+rVV10": 1.2, "HSE06-D3(BJ)": 1.12, "rev-vdW-DF2": 1.18, "RPBE": 1.82, "ωB97M-V": 1.14}, {"member": "OCH₃", "note": "[Zr with 3 OCH₃] + CH₃OH → [Zr with 4 OCH₃] + HF. By a learned potential, the surface with 4 OCH₃ on its Zr atom and 4 F fewer is metastable by about 0.5 eV.", "r²SCAN+rVV10": 0.54, "HSE06-D3(BJ)": 0.47, "rev-vdW-DF2": 0.51, "RPBE": 0.83, "ωB97M-V": 0.52}, {"member": "OH", "note": "No reliable value was found."}, {"member": "OiPr", "note": "[Zr with 3 OiPr] + iPrOH → [Zr with 4 OiPr] + HF. With 3 OiPr, a ligand is mainly bonded to a neighbouring Zr atom. With 4 OiPr, the Zr atom has moved 2.8 Å from its site, and is already partly removed. OiPr is isopropoxide. By a learned potential, the surface with 3 OiPr on its Zr atom and 3 F fewer is metastable by about 0.6 eV.", "r²SCAN+rVV10": 0.37, "HSE06-D3(BJ)": 0.18, "rev-vdW-DF2": 0.08, "RPBE": -0.2, "ωB97M-V": 0.36}, {"member": "acac", "note": "[Zr with 3 acac] + Hacac → [Zr with 4 acac] + HF. With 4 acac, the Zr atom has moved 2.8 Å from its site, and is already partly removed. acac is acetylacetonate. By a learned potential, the surface with 4 acac on its Zr atom and 4 F fewer is metastable by about 1.0 eV. Its own record lists a doubt.", "r²SCAN+rVV10": 0.79, "HSE06-D3(BJ)": 0.85, "rev-vdW-DF2": 0.63, "RPBE": 1.35, "ωB97M-V": 0.64}, {"member": "hfac", "note": "[Zr with 3 hfac] + Hhfac → [Zr with 4 hfac] + HF. With 4 hfac, the Zr atom has moved 3.0 Å from its site, and is already partly removed. hfac is hexafluoroacetylacetonate. By a learned potential, the surface with 4 hfac on its Zr atom and 4 F fewer is metastable by about 0.4 eV. Its own record lists a doubt.", "r²SCAN+rVV10": 0.86, "ωB97M-V": 0.73}, {"member": "tfac", "note": "[Zr with 3 tfac] + Htfac → [Zr with 4 tfac] + HF. With 4 tfac, the Zr atom has moved 2.8 Å from its site, and is already partly removed. tfac is trifluoroacetylacetonate. By a learned potential, the surface with 4 tfac on its Zr atom and 4 F fewer is metastable by about 1.1 eV. Its own record lists a doubt.", "r²SCAN+rVV10": 0.69, "HSE06-D3(BJ)": 0.89, "rev-vdW-DF2": 0.6, "RPBE": 1.63, "ωB97M-V": 0.47}]}, {"quantity": "the energy for the atom to leave with its ligands, in eV", "methods_and_checks": ["A model of a step in thermal atomic layer etching. Materials and reagents are varied systematically, so this pair needn't be a known or workable etch. Each value is the energy of its equation's right side less the left, so a large positive one is a very unfavourable step. What isn't in square brackets is a gas. Each gas is the one written molecule, though some would condense or form dimers, as those of Al and Ga do strongly. Plane-wave PAW DFT, with no zero-point terms. Learned potentials proposed the structures, r²SCAN+rVV10 converged them, and any other method is a single point on those. RPBE has no dispersion term, so can put a state that dispersion binds, as it does a large adsorbed molecule, far too high. This sort missed our check against the temperatures at which chlorosilanes and TiCl₄ begin to etch fluoride powders, which tests only an order. Over 17 cases, the energy of an atom's whole removal from one flat face in r²SCAN+rVV10 put 28 of 38 like pairs (74%) in the measured order, where the mark was 75% and chance gives 50%. Those cases rest on seven slabs, and no other ligand or sort of surface was tested. With two or more ligands on the atom, one search alone can miss a far lower form. "], "members": [{"member": "Br", "note": "[Zr with 4 Br] → [vacancy] + ZrBr₄. By a learned potential, the surface with 4 Br on its Zr atom and 4 F fewer is metastable by about 0.8 eV.", "r²SCAN+rVV10": 1.95, "HSE06-D3(BJ)": 1.82, "rev-vdW-DF2": 1.1, "RPBE": -1.67, "ωB97M-V": 2.09}, {"member": "CF₃COO", "note": "[Zr with 4 CF₃COO] → [vacancy] + Zr(CF₃COO)₄. By a learned potential, the surface with 4 CF₃COO on its Zr atom and 4 F fewer is metastable by about 0.6 eV.", "r²SCAN+rVV10": 4.55, "HSE06-D3(BJ)": 3.82, "rev-vdW-DF2": 3.24, "RPBE": -0.81, "ωB97M-V": 4.69}, {"member": "CH₃", "note": "[Zr with 4 CH₃] → [vacancy] + Zr(CH₃)₄. With 4 CH₃, a form with a ligand on a neighbouring atom may lie lower. With 4 CH₃, 1 CH₃ lies under the surface, and no way there was calculated. So that state's energy isn't that of binding on top.", "r²SCAN+rVV10": 2.28, "HSE06-D3(BJ)": 2.04, "rev-vdW-DF2": 1.47, "RPBE": -1.18, "ωB97M-V": 2.36}, {"member": "CH₃COO", "note": "[Zr with 4 CH₃COO] → [vacancy] + Zr(CH₃COO)₄. By a learned potential, the surface with 4 CH₃COO on its Zr atom and 4 F fewer is metastable by about 0.7 eV.", "r²SCAN+rVV10": 4.45, "HSE06-D3(BJ)": 3.98, "rev-vdW-DF2": 3.3, "RPBE": -0.76, "ωB97M-V": 4.62}, {"member": "Cl", "note": "[Zr with 4 Cl] → [vacancy] + ZrCl₄. By a learned potential, the surface with 4 Cl on its Zr atom and 4 F fewer is metastable by about 0.6 eV.", "r²SCAN+rVV10": 2.24, "HSE06-D3(BJ)": 2.06, "rev-vdW-DF2": 1.45, "RPBE": -1.08, "ωB97M-V": 2.36}, {"member": "C₂H₅", "note": "[Zr with 4 C₂H₅] → [vacancy] + Zr(C₂H₅)₄. With 4 C₂H₅, a form with a ligand on a neighbouring atom may lie lower. With 4 C₂H₅, a ligand is mainly bonded to a neighbouring Zr atom. With 4 C₂H₅, the bonding C of one lies under the surface, and no way there was calculated. So that state's energy isn't that of binding on top.", "r²SCAN+rVV10": 2.49, "HSE06-D3(BJ)": 2.09, "rev-vdW-DF2": 1.55, "ωB97M-V": 2.5}, {"member": "H", "note": "[Zr with 4 H] → [vacancy] + ZrH₄. With 4 H, a form with a ligand on a neighbouring atom may lie lower. With 4 H, 2 H lie under the surface, and no way there was calculated. So that state's energy isn't that of binding on top.", "r²SCAN+rVV10": 4.37, "HSE06-D3(BJ)": 4.29, "rev-vdW-DF2": 3.86, "RPBE": 2.36, "ωB97M-V": 4.22}, {"member": "HCOO", "note": "[Zr with 4 HCOO] → [vacancy] + Zr(HCOO)₄. By a learned potential, the surface with 4 HCOO on its Zr atom and 4 F fewer is metastable by about 1.4 eV.", "r²SCAN+rVV10": 4.62, "HSE06-D3(BJ)": 4.05, "rev-vdW-DF2": 3.45, "RPBE": -0.11, "ωB97M-V": 4.74}, {"member": "I", "note": "[Zr with 4 I] → [vacancy] + ZrI₄. With 4 I, a form with a ligand on a neighbouring atom may lie lower. With 4 I, 1 I lies under the surface, and no way there was calculated. So that state's energy isn't that of binding on top.", "r²SCAN+rVV10": 1.78, "HSE06-D3(BJ)": 1.93, "rev-vdW-DF2": 1.2, "RPBE": -1.12, "ωB97M-V": 1.97}, {"member": "NH₂", "note": "[Zr with 4 NH₂] → [vacancy] + Zr(NH₂)₄. By a learned potential, the surface with 4 NH₂ on its Zr atom and 4 F fewer is metastable by about 0.9 eV.", "r²SCAN+rVV10": 4.62, "HSE06-D3(BJ)": 4.36, "rev-vdW-DF2": 3.72, "RPBE": 1.25, "ωB97M-V": 4.64}, {"member": "NMe₂", "note": "[Zr with 4 NMe₂] → [vacancy] + Zr(NMe₂)₄. With 4 NMe₂, the Zr atom has moved 2.7 Å from its site, and is already partly removed. By a learned potential, the surface with 4 NMe₂ on its Zr atom and 4 F fewer is metastable by about 0.2 eV.", "r²SCAN+rVV10": 3.61, "HSE06-D3(BJ)": 3.31, "rev-vdW-DF2": 2.83, "RPBE": -0.24, "ωB97M-V": 3.73}, {"member": "OCH₃", "note": "[Zr with 4 OCH₃] → [vacancy] + Zr(OCH₃)₄. By a learned potential, the surface with 4 OCH₃ on its Zr atom and 4 F fewer is metastable by about 0.5 eV.", "r²SCAN+rVV10": 4.14, "HSE06-D3(BJ)": 3.72, "rev-vdW-DF2": 3.21, "RPBE": 0.29, "ωB97M-V": 4.16}, {"member": "OH", "note": "[Zr with 4 OH] → [vacancy] + Zr(OH)₄. With 4 OH, 1 OH lies under the surface, and no way there was calculated. So that state's energy isn't that of binding on top.", "r²SCAN+rVV10": 4.37, "HSE06-D3(BJ)": 4.0, "rev-vdW-DF2": 3.5, "RPBE": 1.29, "ωB97M-V": 4.36}, {"member": "OiPr", "note": "[Zr with 4 OiPr] → [vacancy] + Zr(OiPr)₄. With 4 OiPr, the Zr atom has moved 2.8 Å from its site, and is already partly removed. By a learned potential, the surface with 4 OiPr on its Zr atom and 4 F fewer is metastable by about 0.4 eV.", "r²SCAN+rVV10": 4.26, "HSE06-D3(BJ)": 3.93, "rev-vdW-DF2": 3.49, "RPBE": 0.37, "ωB97M-V": 4.31}, {"member": "acac", "note": "[Zr with 4 acac] → [vacancy] + Zr(acac)₄. With 4 acac, the Zr atom has moved 2.8 Å from its site, and is already partly removed. By a learned potential, the surface with 4 acac on its Zr atom and 4 F fewer is metastable by about 1.0 eV. Its own record lists a doubt.", "r²SCAN+rVV10": 3.94, "HSE06-D3(BJ)": 3.55, "rev-vdW-DF2": 2.89, "RPBE": -1.77, "ωB97M-V": 4.15}, {"member": "hfac", "note": "[Zr with 4 hfac] → [vacancy] + Zr(hfac)₄. With 4 hfac, the Zr atom has moved 3.0 Å from its site, and is already partly removed. By a learned potential, the surface with 4 hfac on its Zr atom and 4 F fewer is metastable by about 0.4 eV. Its own record lists a doubt.", "r²SCAN+rVV10": 2.35, "HSE06-D3(BJ)": 1.0, "ωB97M-V": 2.44}, {"member": "tfac", "note": "[Zr with 4 tfac] → [vacancy] + Zr(tfac)₄. With 4 tfac, the Zr atom has moved 2.8 Å from its site, and is already partly removed. By a learned potential, the surface with 4 tfac on its Zr atom and 4 F fewer is metastable by about 1.1 eV. Its own record lists a doubt.", "r²SCAN+rVV10": 3.42, "HSE06-D3(BJ)": 2.66, "RPBE": -3.05, "ωB97M-V": 3.62}]}, {"quantity": "the energy of the whole removal from this site, in eV", "methods_and_checks": ["A model of a step in thermal atomic layer etching. Materials and reagents are varied systematically, so this pair needn't be a known or workable etch. Each value is the energy of its equation's right side less the left, so a large positive one is a very unfavourable step. What isn't in square brackets is a gas. Each gas is the one written molecule, though some would condense or form dimers, as those of Al and Ga do strongly. Plane-wave PAW DFT, with no zero-point terms. Learned potentials proposed the structures, r²SCAN+rVV10 converged them, and any other method is a single point on those. RPBE has no dispersion term, so can put a state that dispersion binds, as it does a large adsorbed molecule, far too high. This sort missed our check against the temperatures at which chlorosilanes and TiCl₄ begin to etch fluoride powders, which tests only an order. Over 17 cases, the energy of an atom's whole removal from one flat face in r²SCAN+rVV10 put 28 of 38 like pairs (74%) in the measured order, where the mark was 75% and chance gives 50%. Those cases rest on seven slabs, and no other ligand or sort of surface was tested. With two or more ligands on the atom, one search alone can miss a far lower form. "], "members": [{"member": "Br", "note": "[surface] + 4 HBr → [vacancy] + ZrBr₄ + 4 HF.", "r²SCAN+rVV10": 4.14, "HSE06-D3(BJ)": 3.5, "rev-vdW-DF2": 3.41, "RPBE": 1.58, "ωB97M-V": 4.34}, {"member": "CF₃COO", "note": "[surface] + 4 CF₃COOH → [vacancy] + Zr(CF₃COO)₄ + 4 HF.", "r²SCAN+rVV10": 4.2, "HSE06-D3(BJ)": 3.99, "rev-vdW-DF2": 3.59, "RPBE": 2.5, "ωB97M-V": 4.21}, {"member": "CH₃", "note": "[surface] + 4 CH₄ → [vacancy] + Zr(CH₃)₄ + 4 HF.", "r²SCAN+rVV10": 13.46, "HSE06-D3(BJ)": 12.62, "rev-vdW-DF2": 12.38, "RPBE": 10.42, "ωB97M-V": 13.33}, {"member": "CH₃COO", "note": "[surface] + 4 CH₃COOH → [vacancy] + Zr(CH₃COO)₄ + 4 HF.", "r²SCAN+rVV10": 3.82, "HSE06-D3(BJ)": 3.6, "rev-vdW-DF2": 3.22, "RPBE": 2.19, "ωB97M-V": 3.82}, {"member": "Cl", "note": "[surface] + 4 HCl → [vacancy] + ZrCl₄ + 4 HF.", "r²SCAN+rVV10": 4.24, "HSE06-D3(BJ)": 3.66, "rev-vdW-DF2": 3.45, "RPBE": 1.62, "ωB97M-V": 4.37}, {"member": "C₂H₅", "note": "[surface] + 4 C₂H₆ → [vacancy] + Zr(C₂H₅)₄ + 4 HF.", "r²SCAN+rVV10": 13.74, "HSE06-D3(BJ)": 12.94, "rev-vdW-DF2": 12.66, "RPBE": 11.0, "ωB97M-V": 13.68}, {"member": "H", "note": "[surface] + 4 H₂ → [vacancy] + ZrH₄ + 4 HF.", "r²SCAN+rVV10": 13.14, "HSE06-D3(BJ)": 12.04, "rev-vdW-DF2": 12.12, "RPBE": 9.77, "ωB97M-V": 12.67}, {"member": "HCOO", "note": "[surface] + 4 HCOOH → [vacancy] + Zr(HCOO)₄ + 4 HF.", "r²SCAN+rVV10": 4.18, "HSE06-D3(BJ)": 3.99, "rev-vdW-DF2": 3.6, "RPBE": 2.5, "ωB97M-V": 4.18}, {"member": "I", "note": "[surface] + 4 HI → [vacancy] + ZrI₄ + 4 HF.", "r²SCAN+rVV10": 4.59, "HSE06-D3(BJ)": 3.84, "rev-vdW-DF2": 3.88, "RPBE": 2.05, "ωB97M-V": 4.87}, {"member": "NH₂", "note": "[surface] + 4 NH₃ → [vacancy] + Zr(NH₂)₄ + 4 HF.", "r²SCAN+rVV10": 8.74, "HSE06-D3(BJ)": 8.07, "rev-vdW-DF2": 7.69, "RPBE": 5.93, "ωB97M-V": 8.6}, {"member": "NMe₂", "note": "[surface] + 4 HNMe₂ → [vacancy] + Zr(NMe₂)₄ + 4 HF.", "r²SCAN+rVV10": 8.37, "HSE06-D3(BJ)": 7.73, "rev-vdW-DF2": 7.27, "RPBE": 5.99, "ωB97M-V": 8.42}, {"member": "OCH₃", "note": "[surface] + 4 CH₃OH → [vacancy] + Zr(OCH₃)₄ + 4 HF.", "r²SCAN+rVV10": 5.38, "HSE06-D3(BJ)": 4.83, "rev-vdW-DF2": 4.38, "RPBE": 2.78, "ωB97M-V": 5.33}, {"member": "OH", "note": "[surface] + 4 H₂O → [vacancy] + Zr(OH)₄ + 4 HF.", "r²SCAN+rVV10": 5.84, "HSE06-D3(BJ)": 5.33, "rev-vdW-DF2": 4.87, "RPBE": 3.15, "ωB97M-V": 5.72}, {"member": "OiPr", "note": "[surface] + 4 iPrOH → [vacancy] + Zr(OiPr)₄ + 4 HF.", "r²SCAN+rVV10": 5.29, "HSE06-D3(BJ)": 4.67, "rev-vdW-DF2": 4.28, "RPBE": 2.87, "ωB97M-V": 5.2}, {"member": "acac", "note": "[surface] + 4 Hacac → [vacancy] + Zr(acac)₄ + 4 HF. Its own record lists a doubt.", "r²SCAN+rVV10": 3.52, "HSE06-D3(BJ)": 3.27, "rev-vdW-DF2": 3.0, "RPBE": 2.63, "ωB97M-V": 3.22}, {"member": "hfac", "note": "[surface] + 4 Hhfac → [vacancy] + Zr(hfac)₄ + 4 HF. Its own record lists a doubt.", "r²SCAN+rVV10": 2.84, "HSE06-D3(BJ)": 2.69, "rev-vdW-DF2": 2.36, "RPBE": 2.05, "ωB97M-V": 2.7}, {"member": "tfac", "note": "[surface] + 4 Htfac → [vacancy] + Zr(tfac)₄ + 4 HF. Its own record lists a doubt.", "r²SCAN+rVV10": 3.17, "HSE06-D3(BJ)": 2.97, "rev-vdW-DF2": 2.69, "RPBE": 2.39, "ωB97M-V": 2.87}], "agreement": {"margin": 0.03, "all methods but RPBE": {"on_each_member's_sign": {"agree": 17, "disagree": 0}, "on_each_pair's_order": {"agree": 127, "disagree": 7, "too_close_to_tell": 2}}, "all methods": {"on_each_member's_sign": {"agree": 17, "disagree": 0}, "on_each_pair's_order": {"agree": 110, "disagree": 23, "too_close_to_tell": 3}}, "HSE06-D3(BJ) against r²SCAN+rVV10": {"on_each_member's_sign": {"agree": 17, "disagree": 0}, "on_each_pair's_order": {"agree": 130, "disagree": 5, "too_close_to_tell": 1}, "mean_difference": -0.525, "mean_absolute_difference_as_percent_of_the_mean_size": 8.2, "mean_absolute_difference_in_changes_between_members_as_percent_of_their_mean_size": 8.2}, "rev-vdW-DF2 against r²SCAN+rVV10": {"on_each_member's_sign": {"agree": 17, "disagree": 0}, "on_each_pair's_order": {"agree": 133, "disagree": 2, "too_close_to_tell": 1}, "mean_difference": -0.812, "mean_absolute_difference_as_percent_of_the_mean_size": 12.7, "mean_absolute_difference_in_changes_between_members_as_percent_of_their_mean_size": 7.0}, "ωB97M-V against r²SCAN+rVV10": {"on_each_member's_sign": {"agree": 17, "disagree": 0}, "on_each_pair's_order": {"agree": 132, "disagree": 2, "too_close_to_tell": 2}, "mean_difference": -0.0665, "mean_absolute_difference_as_percent_of_the_mean_size": 2.3, "mean_absolute_difference_in_changes_between_members_as_percent_of_their_mean_size": 5.4}, "RPBE against r²SCAN+rVV10": {"on_each_member's_sign": {"agree": 17, "disagree": 0}, "on_each_pair's_order": {"agree": 113, "disagree": 21, "too_close_to_tell": 2}, "mean_difference": -2.19, "mean_absolute_difference_as_percent_of_the_mean_size": 34.3, "mean_absolute_difference_in_changes_between_members_as_percent_of_their_mean_size": 22.8}}}, {"quantity": "the energy of the whole removal from the bulk crystal, in eV", "methods_and_checks": ["A model of a step in thermal atomic layer etching. Materials and reagents are varied systematically, so this pair needn't be a known or workable etch. Each value is the energy of its equation's right side less the left, so a large positive one is a very unfavourable step. What isn't in square brackets is a gas. Each gas is the one written molecule, though some would condense or form dimers, as those of Al and Ga do strongly. Plane-wave PAW DFT, with no zero-point terms. Learned potentials proposed the structures, r²SCAN+rVV10 converged them, and any other method is a single point on those. RPBE has no dispersion term, so can put a state that dispersion binds, as it does a large adsorbed molecule, far too high. This sort missed our check against the temperatures at which chlorosilanes and TiCl₄ begin to etch fluoride powders, which tests only an order. Over 17 cases, the energy of an atom's whole removal from one flat face in r²SCAN+rVV10 put 28 of 38 like pairs (74%) in the measured order, where the mark was 75% and chance gives 50%. Those cases rest on seven slabs, and no other ligand or sort of surface was tested. With two or more ligands on the atom, one search alone can miss a far lower form. "], "members": [{"member": "Br", "note": "[Zr's share of the crystal] + 4 HBr → ZrBr₄ + 4 HF.", "r²SCAN+rVV10": 3.28, "HSE06-D3(BJ)": 2.69, "rev-vdW-DF2": 2.74, "ωB97M-V": 3.47}, {"member": "CF₃COO", "note": "[Zr's share of the crystal] + 4 CF₃COOH → Zr(CF₃COO)₄ + 4 HF.", "r²SCAN+rVV10": 3.34, "HSE06-D3(BJ)": 3.18, "rev-vdW-DF2": 2.91, "RPBE": 2.23, "ωB97M-V": 3.34}, {"member": "CH₃", "note": "[Zr's share of the crystal] + 4 CH₄ → Zr(CH₃)₄ + 4 HF.", "r²SCAN+rVV10": 12.6, "HSE06-D3(BJ)": 11.81, "rev-vdW-DF2": 11.71, "RPBE": 10.15, "ωB97M-V": 12.45}, {"member": "CH₃COO", "note": "[Zr's share of the crystal] + 4 CH₃COOH → Zr(CH₃COO)₄ + 4 HF.", "r²SCAN+rVV10": 2.97, "HSE06-D3(BJ)": 2.79, "rev-vdW-DF2": 2.55, "RPBE": 1.91, "ωB97M-V": 2.95}, {"member": "Cl", "note": "[Zr's share of the crystal] + 4 HCl → ZrCl₄ + 4 HF.", "r²SCAN+rVV10": 3.38, "HSE06-D3(BJ)": 2.84, "rev-vdW-DF2": 2.78, "RPBE": 1.34, "ωB97M-V": 3.5}, {"member": "C₂H₅", "note": "[Zr's share of the crystal] + 4 C₂H₆ → Zr(C₂H₅)₄ + 4 HF.", "r²SCAN+rVV10": 12.89, "HSE06-D3(BJ)": 12.13, "rev-vdW-DF2": 11.98, "RPBE": 10.73, "ωB97M-V": 12.81}, {"member": "H", "note": "[Zr's share of the crystal] + 4 H₂ → ZrH₄ + 4 HF.", "r²SCAN+rVV10": 12.28, "HSE06-D3(BJ)": 11.23, "rev-vdW-DF2": 11.45, "RPBE": 9.5, "ωB97M-V": 11.8}, {"member": "HCOO", "note": "[Zr's share of the crystal] + 4 HCOOH → Zr(HCOO)₄ + 4 HF.", "r²SCAN+rVV10": 3.32, "HSE06-D3(BJ)": 3.17, "rev-vdW-DF2": 2.93, "RPBE": 2.22, "ωB97M-V": 3.31}, {"member": "I", "note": "[Zr's share of the crystal] + 4 HI → ZrI₄ + 4 HF.", "r²SCAN+rVV10": 3.73, "HSE06-D3(BJ)": 3.02, "rev-vdW-DF2": 3.21, "RPBE": 1.78, "ωB97M-V": 4.0}, {"member": "NH₂", "note": "[Zr's share of the crystal] + 4 NH₃ → Zr(NH₂)₄ + 4 HF.", "r²SCAN+rVV10": 7.89, "HSE06-D3(BJ)": 7.26, "rev-vdW-DF2": 7.01, "RPBE": 5.66, "ωB97M-V": 7.73}, {"member": "NMe₂", "note": "[Zr's share of the crystal] + 4 HNMe₂ → Zr(NMe₂)₄ + 4 HF.", "r²SCAN+rVV10": 7.51, "HSE06-D3(BJ)": 6.92, "rev-vdW-DF2": 6.59, "RPBE": 5.71, "ωB97M-V": 7.55}, {"member": "OCH₃", "note": "[Zr's share of the crystal] + 4 CH₃OH → Zr(OCH₃)₄ + 4 HF.", "r²SCAN+rVV10": 4.53, "HSE06-D3(BJ)": 4.02, "rev-vdW-DF2": 3.7, "RPBE": 2.5, "ωB97M-V": 4.46}, {"member": "OH", "note": "[Zr's share of the crystal] + 4 H₂O → Zr(OH)₄ + 4 HF.", "r²SCAN+rVV10": 4.98, "HSE06-D3(BJ)": 4.52, "rev-vdW-DF2": 4.19, "RPBE": 2.87, "ωB97M-V": 4.85}, {"member": "OiPr", "note": "[Zr's share of the crystal] + 4 iPrOH → Zr(OiPr)₄ + 4 HF.", "r²SCAN+rVV10": 4.43, "HSE06-D3(BJ)": 3.85, "rev-vdW-DF2": 3.6, "RPBE": 2.59, "ωB97M-V": 4.33}, {"member": "acac", "note": "[Zr's share of the crystal] + 4 Hacac → Zr(acac)₄ + 4 HF. Its own record lists a doubt.", "r²SCAN+rVV10": 2.66, "HSE06-D3(BJ)": 2.46, "rev-vdW-DF2": 2.33, "RPBE": 2.35, "ωB97M-V": 2.35}, {"member": "hfac", "note": "[Zr's share of the crystal] + 4 Hhfac → Zr(hfac)₄ + 4 HF. Its own record lists a doubt.", "r²SCAN+rVV10": 1.99, "HSE06-D3(BJ)": 1.88, "rev-vdW-DF2": 1.69, "RPBE": 1.78, "ωB97M-V": 1.83}, {"member": "tfac", "note": "[Zr's share of the crystal] + 4 Htfac → Zr(tfac)₄ + 4 HF. Its own record lists a doubt.", "r²SCAN+rVV10": 2.31, "rev-vdW-DF2": 2.02, "RPBE": 2.12, "ωB97M-V": 2.0}]}]}